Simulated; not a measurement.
{"material": "amorphous SiO₂/largely crystalline HfO₂ with an oxide layer of Be", "family": "dipole layers between amorphous silica and largely crystalline hafnia", "design": {"dopant": "Be", "codopant": null, "share": 50}, "added_cations_1e14_per_cm2": {"Be": 7.26}, "method": "Learned potentials made this structure. NEP89 quenched the two films, and PET-MAD relaxed them, and then, with every mass set to 25 u, melted the middle of the stack at 5000 K, held it at 3200 K for 4.5 ps, cooled it to 1400 K in 9 ps and then to 100 K, and relaxed it. r²SCAN at 500 eV (PAW, Γ point, dipole correction) then relaxed it for up to 12 steps, towards 0.12 eV/Å. Atoms tagged 0 stayed where the potentials put them, and those tagged 2 moved as one body. The undoped stacks' and crystalline oxides' values were calculated beforehand in the DFT code, with the same PAW files. A threshold shift is the vacuum step of a blank, which is the same stack with a layer of HfO₂, less this stack's.", "check_against_measurements": "This method missed its check: for six elements, differences between mean shifts were 0.32 V off, where 0.25 was allowed and predicting no change gives 0.44. That supports a large change's direction, and not its size. The other quantities are unchecked. No measured shift was compared for Be.", "limits": "There is no silicon channel, gate metal or fixed charge, and the layer was put at the interface by hand. The potentials have no explicit long-range electrostatics. PET-MAD's energies favour large dipoles more than r²SCAN's do, so it probably exaggerates differences between layers. The slab's free faces can set its gap. The melt's height is fixed by an assumed volume for each oxide, which the added thickness mostly repeats.", "note": "This is one small glass. Its step scatters from glass to glass by 0.6 to 1.2 V, depending on the layer, so only the mean of many is a prediction. A state's shares are as the DFT code divides it among the atoms, and another division would give other shares.", "zero_of_the_shifts": "The blank only adds HfO₂ to HfO₂, which should shift nothing, yet its vacuum step lies 0.26 ± 0.05 V from that of the stack with no layer, for an unknown cause. So the zero of these shifts is unsure by about that much, and those from the blank were mostly more negative than the measured ones.", "threshold_shift_of_all_cells_V": {"mean": 0.151, "standard_error": 0.078, "cells": 127, "mean_from_the_stack_with_no_layer": 0.411}, "r2SCAN": {"vacuum_step_hafnia_less_silica_eV": -2.398, "slab_gap_eV": 3.903, "highest_filled_state_shares": {"O": 0.95, "Si": 0.02, "Hf": 0.01, "Be": 0.02}, "lowest_empty_state_shares": {"O": 0.39, "Si": 0.0, "Hf": 0.61, "Be": 0.0}, "threshold_shift_V": 0.621, "largest_force_left_eV_per_angstrom": 0.065, "dopants": {"Be": {"effective_coordination_number": 3.41, "oxygen_bond_angstrom": 1.592, "share_of_its_oxygens_on_Si": 0.26, "share_of_its_oxygens_on_Hf": 0.84}}, "Si_O_Si_bridges": 42, "oxygens_on_one_Si": 12, "O_O_bonds": 0}, "structure_from_the_learned_potentials": {"cell_angstrom": [10.5, 10.5, 28.0], "elements": "O O Si O Si Si Si O O O O Si O O O O O O O Si O Si O Si O Si Si O O Si O Si O O O O O Si O O Si O Si Si O O Si O O O O Si Si O O O Si O Si O O O O O O O O Si O Si Si O O O O O Hf O O Hf Hf Hf O O Hf O O O O O Hf O O Hf Hf Hf Hf O O O O O Hf O Hf O O O Hf O O O O O O O Hf Hf Hf Hf Hf O Hf Hf O O O O O O Hf O O Hf O O O Hf O O Hf O O O O Be Be Be Be O Be O O O O O Be Be O Be", "tags": "1010111001001001011010101001001001000011101110100000010011100111011000101121211111112112222112121211112112212112222211111121211111112111122111111111111111111111", "positions_angstrom": [[3.682, 1.529, 10.116], [4.858, 1.587, 7.658], [5.107, 7.03, 9.506], [4.294, 5.002, 6.736], [0.695, 3.667, 11.634], [3.718, 2.595, 11.367], [2.904, 5.898, 14.089], [9.667, 4.363, 6.141], [8.791, 8.791, 8.284], [2.221, 3.208, 11.458], [9.619, 6.216, 7.804], [8.195, 3.984, 6.761], [4.341, 6.28, 10.69], [8.882, 0.385, 5.189], [7.023, 5.058, 6.405], [8.889, 6.642, 12.496], [2.601, 3.229, 5.925], [4.341, 9.936, 15.588], [7.738, 2.542, 10.563], [2.325, 1.642, 6.026], [9.936, 7.117, 14.888], [7.65, 1.052, 6.035], [3.898, 5.37, 12.988], [9.894, 7.629, 8.54], [4.79, 9.409, 12.063], [5.708, 5.776, 6.993], [1.197, 8.036, 6.265], [0.514, 5.298, 11.593], [0.794, 8.129, 7.862], [0.125, 5.529, 6.71], [6.065, 8.184, 10.134], [8.999, 10.402, 8.29], [2.305, 1.253, 7.629], [6.426, 5.65, 12.144], [0.942, 1.291, 5.283], [7.701, 0.554, 7.587], [5.988, 5.991, 8.581], [3.509, 1.893, 8.535], [6.804, 0.11, 10.827], [7.299, 8.741, 12.588], [4.959, 5.24, 11.765], [0.524, 9.231, 5.412], [6.278, 9.194, 11.416], [5.332, 2.305, 13.962], [0.28, 3.101, 13.146], [8.339, 3.732, 8.358], [0.768, 3.625, 14.61], [3.242, 3.494, 8.545], [4.696, 9.592, 7.101], [5.389, 7.23, 6.331], [7.774, 2.646, 5.982], [4.857, 0.524, 6.4], [4.173, 8.086, 7.009], [8.629, 5.118, 10.496], [3.883, 7.493, 8.503], [3.593, 0.827, 5.416], [8.744, 3.621, 9.917], [3.717, 5.899, 15.51], [9.676, 6.16, 11.18], [1.544, 5.079, 7.37], [6.196, 0.616, 5.502], [10.256, 3.133, 10.406], [4.804, 3.758, 11.119], [10.037, 7.347, 10.136], [0.556, 6.672, 5.644], [9.175, 0.453, 9.788], [2.476, 7.491, 13.817], [10.387, 0.167, 5.769], [2.803, 8.039, 6.148], [2.924, 4.26, 7.14], [8.149, 1.008, 10.94], [10.269, 0.291, 7.38], [5.011, 2.673, 19.433], [8.396, 1.023, 19.895], [6.01, 4.485, 20.987], [3.65, 4.271, 18.032], [1.735, 6.232, 21.964], [4.949, 6.255, 19.519], [7.351, 9.65, 15.213], [6.053, 9.372, 16.641], [8.139, 7.952, 14.259], [2.835, 0.829, 15.684], [7.825, 5.664, 14.495], [6.431, 1.15, 13.918], [9.42, 0.983, 21.742], [1.306, 5.021, 17.6], [9.583, 9.762, 17.82], [6.008, 0.985, 20.994], [8.206, 2.733, 22.088], [3.065, 7.983, 21.925], [6.898, 6.238, 20.369], [7.07, 9.175, 18.4], [1.548, 2.549, 15.628], [1.735, 9.729, 21.967], [3.985, 7.961, 20.117], [6.898, 2.734, 20.369], [1.742, 2.944, 18.059], [8.204, 6.227, 22.084], [2.924, 8.113, 18.381], [6.168, 4.73, 16.444], [8.398, 7.895, 20.024], [7.34, 6.002, 18.409], [9.422, 4.483, 21.729], [8.847, 1.0, 12.381], [4.009, 8.983, 13.756], [3.061, 0.981, 21.915], [10.484, 2.725, 21.025], [7.302, 3.09, 18.296], [6.898, 9.735, 20.372], [8.411, 4.481, 20.007], [2.602, 6.139, 20.108], [8.204, 9.729, 22.095], [10.483, 6.231, 21.028], [10.482, 9.729, 21.037], [6.008, 7.985, 20.996], [0.695, 4.478, 22.802], [4.023, 4.531, 20.128], [3.981, 0.968, 20.081], [8.346, 0.637, 14.264], [3.079, 6.294, 17.46], [5.364, 2.742, 17.278], [7.479, 7.53, 16.358], [9.42, 7.983, 21.737], [8.711, 7.867, 17.992], [3.063, 4.485, 21.914], [3.302, 1.535, 17.673], [9.496, 5.918, 17.092], [2.374, 9.932, 20.057], [10.146, 3.232, 17.919], [5.399, 7.738, 14.464], [0.921, 8.552, 14.94], [4.872, 9.764, 19.605], [0.695, 0.983, 22.811], [9.254, 1.369, 17.88], [1.539, 9.879, 16.473], [9.693, 9.468, 14.271], [1.547, 7.173, 16.379], [1.734, 2.73, 21.962], [0.694, 7.978, 22.809], [8.959, 1.487, 15.943], [1.128, 9.465, 18.385], [6.068, 0.899, 17.208], [0.743, 1.097, 18.414], [2.486, 2.801, 20.018], [4.158, 1.979, 12.829], [6.49, 6.235, 17.078], [10.271, 4.514, 17.028], [8.001, 4.521, 18.498], [0.485, 6.496, 17.416], [2.26, 10.088, 14.096], [9.314, 5.736, 15.377], [4.44, 2.246, 15.391], [6.087, 3.702, 13.991], [0.212, 7.644, 18.497], [1.705, 4.894, 14.279], [5.119, 7.21, 17.041], [6.683, 4.663, 14.986], [7.693, 5.695, 12.89], [10.044, 4.274, 15.445], [4.936, 6.841, 15.559]]}, "structure_after_r2SCAN": {"cell_angstrom": [10.5, 10.5, 28.0], "elements": "O O Si O Si Si Si O O O O Si O O O O O O O Si O Si O Si O Si Si O O Si O Si O O O O O Si O O Si O Si Si O O Si O O O O Si Si O O O Si O Si O O O O O O O O Si O Si Si O O O O O Hf O O Hf Hf Hf O O Hf O O O O O Hf O O Hf Hf Hf Hf O O O O O Hf O Hf O O O Hf O O O O O O O Hf Hf Hf Hf Hf O Hf Hf O O O O O O Hf O O Hf O O O Hf O O Hf O O O O Be Be Be Be O Be O O O O O Be Be O Be", "tags": "1010111001001001011010101001001001000011101110100000010011100111011000101121211111112112222112121211112112212112222211111121211111112111122111111111111111111111", "positions_angstrom": [[3.544, 1.449, 10.092], [4.858, 1.587, 7.658], [5.05, 6.959, 9.51], [4.294, 5.002, 6.736], [0.494, 3.589, 11.618], [3.489, 2.5, 11.337], [2.57, 5.739, 13.968], [9.667, 4.363, 6.141], [8.791, 8.791, 8.284], [2.018, 3.168, 11.387], [9.619, 6.216, 7.804], [8.195, 3.984, 6.761], [4.19, 6.153, 10.592], [8.882, 0.385, 5.189], [7.023, 5.058, 6.405], [8.619, 6.62, 12.45], [2.601, 3.229, 5.925], [3.965, 9.773, 15.455], [7.548, 2.49, 10.495], [2.325, 1.642, 6.026], [9.554, 6.944, 14.887], [7.65, 1.052, 6.035], [3.584, 5.26, 12.867], [9.894, 7.629, 8.54], [4.534, 9.347, 11.991], [5.708, 5.776, 6.993], [1.197, 8.036, 6.265], [0.279, 5.221, 11.657], [0.794, 8.129, 7.862], [0.125, 5.529, 6.71], [5.975, 8.086, 10.211], [8.999, 10.402, 8.29], [2.305, 1.253, 7.629], [6.172, 5.559, 12.133], [0.942, 1.291, 5.283], [7.701, 0.554, 7.587], [5.988, 5.991, 8.581], [3.509, 1.893, 8.535], [6.597, 0.07, 10.759], [7.045, 8.819, 12.642], [4.725, 5.124, 11.714], [0.524, 9.231, 5.412], [6.059, 9.187, 11.41], [4.978, 2.123, 13.917], [0.048, 2.92, 13.07], [8.339, 3.732, 8.358], [0.449, 3.456, 14.548], [3.242, 3.494, 8.545], [4.696, 9.592, 7.101], [5.389, 7.23, 6.331], [7.774, 2.646, 5.982], [4.857, 0.524, 6.4], [4.173, 8.086, 7.009], [8.428, 5.05, 10.539], [3.883, 7.493, 8.503], [3.593, 0.827, 5.416], [8.588, 3.57, 9.918], [3.362, 5.738, 15.394], [9.48, 6.115, 11.177], [1.544, 5.079, 7.37], [6.196, 0.616, 5.502], [10.082, 3.072, 10.383], [4.621, 3.622, 11.125], [9.948, 7.277, 10.142], [0.556, 6.672, 5.644], [9.066, 0.417, 9.813], [2.114, 7.318, 13.708], [10.387, 0.167, 5.769], [2.803, 8.039, 6.148], [2.924, 4.26, 7.14], [7.95, 0.956, 10.887], [10.269, 0.291, 7.38], [4.506, 2.449, 19.348], [7.896, 0.802, 19.779], [5.499, 4.254, 20.876], [3.211, 4.041, 17.903], [1.224, 6.0, 21.852], [4.441, 6.023, 19.386], [7.018, 9.466, 15.247], [5.627, 9.194, 16.561], [7.788, 7.792, 14.238], [2.443, 0.619, 15.58], [7.527, 5.452, 14.396], [6.055, 0.95, 13.888], [8.909, 0.752, 21.63], [0.873, 4.804, 17.516], [9.144, 9.528, 17.696], [5.497, 0.753, 20.883], [7.695, 2.501, 21.977], [2.553, 7.752, 21.814], [6.387, 6.006, 20.257], [6.635, 8.963, 18.312], [1.177, 2.372, 15.586], [1.224, 9.497, 21.856], [3.487, 7.733, 20.019], [6.387, 2.503, 20.258], [1.275, 2.709, 17.932], [7.693, 5.996, 21.973], [2.481, 7.889, 18.263], [5.786, 4.568, 16.316], [7.909, 7.65, 19.917], [6.873, 5.79, 18.317], [8.911, 4.252, 21.617], [8.559, 0.949, 12.367], [3.652, 8.844, 13.616], [2.549, 0.75, 21.803], [9.972, 2.494, 20.914], [6.801, 2.901, 18.199], [6.387, 9.504, 20.261], [7.91, 4.249, 19.902], [2.104, 5.917, 20.015], [7.692, 9.498, 21.983], [9.971, 5.999, 20.917], [9.971, 9.498, 20.925], [5.496, 7.754, 20.884], [0.184, 4.247, 22.69], [3.515, 4.299, 20.025], [3.472, 0.736, 19.953], [7.972, 0.421, 14.175], [2.683, 6.081, 17.33], [4.908, 2.551, 17.196], [7.053, 7.285, 16.263], [8.909, 7.752, 21.626], [8.276, 7.637, 17.895], [2.551, 4.254, 21.802], [2.845, 1.287, 17.601], [9.062, 5.68, 17.017], [1.878, 9.681, 19.953], [9.68, 3.012, 17.823], [5.013, 7.594, 14.354], [0.554, 8.355, 14.837], [4.375, 9.532, 19.485], [0.184, 0.752, 22.699], [8.805, 1.132, 17.774], [1.15, 9.667, 16.362], [9.342, 9.288, 14.221], [1.149, 6.954, 16.286], [1.223, 2.499, 21.85], [0.183, 7.746, 22.697], [8.566, 1.3, 15.845], [0.684, 9.235, 18.252], [5.604, 0.702, 17.17], [0.279, 0.863, 18.305], [1.982, 2.584, 19.909], [3.81, 1.823, 12.79], [6.08, 6.041, 16.961], [9.853, 4.297, 16.952], [7.519, 4.311, 18.394], [0.068, 6.274, 17.319], [1.894, 9.921, 13.986], [8.937, 5.538, 15.305], [4.054, 2.07, 15.325], [5.724, 3.52, 13.902], [-0.231, 7.414, 18.396], [1.406, 4.703, 14.208], [4.705, 7.045, 16.94], [6.345, 4.479, 14.876], [7.472, 5.572, 12.806], [9.704, 4.094, 15.348], [4.558, 6.696, 15.454]]}, "run_times": ["melt and quench of 2 cells with the learned potential PET-MAD, 64 runs (160 atoms): 2,552 to 5,423 s each on 4 vCPUs (AMD EPYC, Intel Xeon).", "r²SCAN relaxation, 127 runs (160 atoms): 100 to 763 s each on 16 vCPUs (AMD EPYC, Intel Xeon).", "HSE06 single point, 4 runs (160 atoms): 381 to 795 s each on 16 vCPUs (AMD EPYC, Intel Xeon)."]}